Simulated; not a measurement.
{"title": "Ligand's removal by adsorbed hydrogen, on bare Al(111): first CH₄ dissociates at a bond to H; and in this step the two parts join again and leave", "sort": "ligand's removal by adsorbed hydrogen", "process": "Steps of this sort occur in the reducing step of a metal's deposition. These molecules and this surface are one of many combinations that were calculated for comparison, and need not be a working process.", "equation": "Me* + H* → CH₄", "notation": "A star marks what is bound to the surface.", "surface": "bare Al(111), carrying the product of CH₄ → Me* + H*", "molecules": ["CH₄, methane"], "series": [{"series": "on several surfaces: first CH₄ dissociates at a bond to H; and in this step the two parts join again and leave", "what_changes": "the surface", "here": "bare Al(111)"}, {"series": "on bare Al(111): first HL dissociates at a bond to H; and in this step the two parts join again and leave", "what_changes": "the ligand L", "here": "Me"}], "method": {"slab": "The slab was cut from the bulk crystal, with 4 atomic layers. The lowest 2 are held at the bulk's places. The cell has r²SCAN+rVV10's own lattice constants. For this record DFT relaxed all but the 32 held atoms of the slab's 69 (Al₆₄CH₄), in a periodic cell of 11.28 by 11.28 Å at 120° (1.10 nm²) that is 25 Å high.", "dft": "Plane-wave PAW DFT in our DFT code, with a cutoff of 510 eV (around which the plane waves fade out), a 3×3 mesh of k-points centred on Γ, Gaussian smearing of 0.2 eV and a dipole correction. Each gas is one molecule in a box, at the same cutoff. Structures were converged on r²SCAN+rVV10's own forces, to 0.03 eV/Å unless a doubt says otherwise, by our optimiser, in which a learned potential only chooses the next point. Each energy is then a single point with a search for lower electronic states, magnetic ones included. The values in rev-vdW-DF2 and RPBE are such single points on r²SCAN+rVV10's structures, and not those methods' own minima or saddles. RPBE has no dispersion term, so can put a state that dispersion binds, as it does a large adsorbed molecule, far too high.", "search": "Paths were searched with the potential PET-MAD (PET-MAD-S 1.6, learned from r²SCAN without spin), with D3(BJ) added. From 1 choice of reacting atoms it relaxed 190 poses with the bonds half made, tried to climb from 2 of them to saddles, and drove the bonds from 20 other starts, and found 20 paths, repeats included. A second learned potential made 119 further searches for saddles. The path that is given began as the second potential's proposal. 3 of the lowest paths were then tried in DFT. The record gives one that runs downhill from the gas if there is one, and otherwise the lowest, preferring those without side reactions. Each saddle has a negative curvature in DFT, and was followed down on both sides. A lower path, or another reaction altogether, may exist.", "zero_point_terms": "They are harmonic, from the vibrations of 12 atoms at and around the reacting bonds, with all the others held. Each is for r²SCAN+rVV10's own states, and needn't suit a method whose value is between others.", "warnings": "The optimiser's points go through the program's interface for dynamics, which can warn of a trajectory's energy whenever the search jumps to an unrelated structure. A real change of electronic state at a given structure shows against its single point, and is then listed as a doubt."}, "known_errors": ["Too few measurements were found to check this sort of step. Against the barrier to H₂'s desorption from Cu(111), derived from experiments, r²SCAN+rVV10 was 0.10 eV too high (11% of its size). On the same structures the error was 0.01 eV (1%) in rev-vdW-DF2, 0.01 eV (1%) in RPBE.", "In 97 random steps of this kind, searched with one potential, a second search with twice the tries found a path more than 0.1 eV lower, or one with no barrier, in 16, where barriers averaged 0.9 eV. Three slower ones hadn't ended, and neither search can find a mechanism that wasn't among its routes.", "On our structures, mostly of non-metals, VASP's single points repeated 133 of r²SCAN+rVV10's barriers to 0.008 eV on average (1% of their mean size), and 159 reaction energies to 0.012 eV (1%). A finer k-mesh moved such values by under 0.01 eV on average (under 1%), and by 0.17 eV at most.", "Energies are electronic ones, extrapolated to no smearing, with no zero-point, thermal or entropy terms and no spin–orbit coupling. They hold for this slab and coverage, and the slab's size wasn't varied for this case."], "reacting_bonds": {"site_and_mechanism": "from neighbouring sites", "bonds_to_form": ["H66–C65"], "bonds_free_to_break_or_stay": ["H66–Al51", "H66–Al56", "C65–Al52"]}, "outcome": "One saddle was found on the path.", "values": [{"quantity": "barrier", "definition": "The energy of the saddle less that of the surface before the step.", "eV": {"r²SCAN+rVV10": 0.97, "rev-vdW-DF2": 0.99, "RPBE": 0.95}, "agreement": "The slab's 2 methods with dispersion span 0.02 eV, or 2% of r²SCAN+rVV10's value.", "zero_point_term_to_add_eV": {"r²SCAN+rVV10": -0.04}}, {"quantity": "reverse barrier", "definition": "The energy of the saddle less that of the path's end.", "eV": {"r²SCAN+rVV10": 1.81, "rev-vdW-DF2": 1.76, "RPBE": 2.02}, "agreement": "The slab's 2 methods with dispersion span 0.05 eV, or 3% of r²SCAN+rVV10's value.", "zero_point_term_to_add_eV": {"r²SCAN+rVV10": -0.17}}, {"quantity": "reaction energy", "definition": "The energy of the products apart less that of the surface before the step. It's negative where the step releases energy. The surface after was relaxed from this path's end, and may not be in its lowest form.", "eV": {"r²SCAN+rVV10": -0.73, "rev-vdW-DF2": -0.66, "RPBE": -1.12}, "agreement": "The slab's 2 methods with dispersion agree on the sign, and span 0.07 eV, or 10% of r²SCAN+rVV10's value. RPBE, without dispersion, has the same sign as r²SCAN+rVV10.", "zero_point_term_to_add_eV": {"r²SCAN+rVV10": 0.1}}, {"quantity": "reaction energy before anything leaves", "definition": "The energy of the path's end less that of the surface before the step.", "eV": {"r²SCAN+rVV10": -0.83, "rev-vdW-DF2": -0.77, "RPBE": -1.07}, "agreement": "The slab's 2 methods with dispersion agree on the sign, and span 0.06 eV, or 7% of r²SCAN+rVV10's value. RPBE, without dispersion, has the same sign as r²SCAN+rVV10.", "zero_point_term_to_add_eV": {"r²SCAN+rVV10": 0.13}}, {"quantity": "desorption energy of what leaves", "definition": "The energy of the products apart less that of the path's end. It includes the surface's relaxation afterwards, and no barrier to it was searched for.", "eV": {"r²SCAN+rVV10": 0.1, "rev-vdW-DF2": 0.11, "RPBE": -0.05}, "agreement": "The slab's 2 methods with dispersion agree on the sign, and span 0.01 eV. RPBE, without dispersion, has the opposite sign to r²SCAN+rVV10.", "zero_point_term_to_add_eV": {"r²SCAN+rVV10": -0.02}}], "rate_constants": {"about": "log₁₀ of rates in s⁻¹ over one saddle at one site, by harmonic transition-state theory. Each takes its method's energies, and r²SCAN+rVV10's quantum vibrations of the atoms that the zero-point terms cover, with those under 50 cm⁻¹ raised to that. The spread is that of the methods with dispersion. It isn't the whole error, since tunnelling, other paths, anharmonic motion and the other atoms' entropy are left out. None is given where a barrier is too low for the theory, or from a molecule that the method binds by under 3kT. They haven't been checked against measurements, and aren't rates of growth or etching.", "tables": [{"of": "From the surface before the step over the saddle.", "rates": [{"celsius": 100, "log10_per_second": {"r²SCAN+rVV10": 0.0, "rev-vdW-DF2": -0.2, "RPBE": 0.3}, "spread_in_decades": 0.2}, {"celsius": 200, "log10_per_second": {"r²SCAN+rVV10": 2.8, "rev-vdW-DF2": 2.6, "RPBE": 3.0}, "spread_in_decades": 0.2}, {"celsius": 300, "log10_per_second": {"r²SCAN+rVV10": 4.6, "rev-vdW-DF2": 4.4, "RPBE": 4.7}, "spread_in_decades": 0.2}, {"celsius": 400, "log10_per_second": {"r²SCAN+rVV10": 5.8, "rev-vdW-DF2": 5.7, "RPBE": 6.0}, "spread_in_decades": 0.1}]}]}, "notes": ["A separate search over sites and conformers found no product of this equation alone that lies more than 0.05 eV below this path's."], "states": {"about": "All of these are r²SCAN+rVV10's, unless a key names another method. An atom's number is its place in the cell, and a bonded neighbour is any atom within about 1.3 times the sum of the covalent radii, which at a saddle can be a mere contact. Energies count from the surface before the step, with any arriving gas far away. An imaginary wavenumber is from DFT's curvature along a direction that the optimiser's model gave, so its size is a lower limit. Stiff vibrations are the harmonic ones above 1300 cm⁻¹, of the atoms around the reacting bonds alone. Bader's charges are left out where their basins were doubtful, and on a slab with covalent bonds between like atoms, where their signs can mislead. Löwdin's are on another scale, and are too positive by the electrons that their orbitals miss, as their mean shows. Where a molecule has no bound empty level, its LUMO is a state of its box. The dipole is the whole cell's, and is positive where its positive end is on top.", "in_order": [{"state": "the surface before the step", "is": "a minimum", "energy_eV": 0.0, "lengths_Å": {"H66–C65": 2.65, "H66–Al51": 1.82, "H66–Al56": 1.82, "C65–Al52": 2.0}, "stiff_vibrations_per_cm": [1431, 1435, 2998, 3083, 3085], "bonded_neighbours_Å": {"Al51": "H66 1.82, 9 Al at 2.76 to 3.04", "Al52": "H66 1.99, C65 2.00, Al64 2.82, Al49 2.82, Al63 2.87, Al53 2.88, Al51 3.04, Al56 3.05", "Al56": "H66 1.82, 9 Al at 2.76 to 3.05", "C65": "H67 1.09, H68 1.09, H69 1.09, Al52 2.00", "H66": "Al51 1.82, Al56 1.82, Al52 1.99"}, "loewdin_charges_e": {"Al51": 0.14, "Al52": 0.37, "Al56": 0.14, "C65": -0.79, "H66": -0.12, "mean of all atoms": 0.05}, "work_function_eV": 4.19, "dipole_e_Å": -0.04}, {"state": "the path's start", "is": "a minimum", "energy_eV": 0.0, "lengths_Å": {"H66–C65": 2.65, "H66–Al51": 1.82, "H66–Al56": 1.82, "C65–Al52": 2.0}}, {"state": "the saddle", "is": "a saddle", "energy_eV": 0.97, "lengths_Å": {"H66–C65": 1.57, "H66–Al51": 2.2, "H66–Al56": 2.15, "C65–Al52": 2.2}, "angles_deg": {"Al51–H66–C65": 138, "Al56–H66–C65": 141, "Al52–C65–H66": 54}, "imaginary_wavenumber_per_cm": 1346, "stiff_vibrations_per_cm": [1335, 1422, 1424, 2958, 3071, 3127], "bonded_neighbours_Å": {"Al51": "9 Al at 2.79 to 2.91", "Al52": "H66 1.81, C65 2.20, 9 Al at 2.81 to 2.98", "Al56": "9 Al at 2.79 to 2.91", "C65": "H68 1.09, H69 1.09, H67 1.10, Al52 2.20", "H66": "Al52 1.81"}, "loewdin_charges_e": {"Al51": 0.05, "Al52": 0.24, "Al56": 0.05, "C65": -0.7, "H66": 0.1, "mean of all atoms": 0.05}, "work_function_eV": 3.97, "dipole_e_Å": 0.11}, {"state": "the path's end", "is": "a minimum", "energy_eV": -0.83, "lengths_Å": {"H66–C65": 1.09, "H66–Al51": 4.04, "H66–Al56": 3.61, "C65–Al52": 3.88}, "bonded_neighbours_Å": {"Al51": "9 Al at 2.82 to 2.83", "Al52": "9 Al at 2.82 to 2.82", "Al56": "9 Al at 2.82 to 2.83", "C65": "H69 1.09, H68 1.09, H67 1.09, H66 1.09", "H66": "C65 1.09"}, "loewdin_charges_e": {"Al51": 0.05, "Al52": 0.05, "Al56": 0.05, "C65": -0.64, "H66": 0.19, "mean of all atoms": 0.05}, "work_function_eV": 4.1, "dipole_e_Å": 0.03, "other_bonds_since_the_reactants": "Al52–H66 parted"}, {"state": "the surface after the step", "is": "a minimum", "bonded_neighbours_Å": {"Al51": "9 Al at 2.82 to 2.83", "Al52": "9 Al at 2.82 to 2.83", "Al56": "9 Al at 2.82 to 2.83"}, "loewdin_charges_e": {"Al51": 0.05, "Al52": 0.05, "Al56": 0.05, "mean of all atoms": 0.05}, "work_function_eV": 4.14, "dipole_e_Å": 0.0}, {"state": "the leaving gas", "is": "a molecule of CH₄", "lengths_Å": {"H66–C65": 1.09}, "bonded_neighbours_Å": {"C65": "H69 1.09, H68 1.09, H66 1.09, H67 1.09", "H66": "C65 1.09"}, "bader_charges_e": {"C65": 0.02, "H66": -0.01}, "loewdin_charges_e": {"C65": -0.65, "H66": 0.21, "mean of all atoms": 0.04}, "homo_lumo_gap_eV": {"r²SCAN+rVV10": 9.74}}]}, "structures": {"about": "Positions in Å of the reacting groups and the atoms that hold them, with the vacuum along +z. The slab is periodic in its plane, so two bonded atoms may be printed a cell apart. The minima and saddles are r²SCAN+rVV10's.", "the path's start": "Al51 2.82 1.55 12.87; Al52 1.31 4.13 13.46; Al56 4.30 4.11 12.87; C65 1.28 4.14 15.46; H66 3.01 3.15 13.71; H67 0.39 4.66 15.84; H68 2.16 4.66 15.86; H69 1.28 3.13 15.86", "the saddle": "Al51 2.86 1.62 12.88; Al52 1.36 4.10 13.10; Al56 4.26 4.04 12.88; C65 1.68 3.92 15.27; H66 2.65 3.39 14.15; H67 0.72 4.43 15.45; H68 2.47 4.52 15.73; H69 1.63 2.94 15.74", "the path's end": "Al51 2.82 1.63 12.90; Al52 1.41 4.07 12.88; Al56 4.23 4.07 12.90; C65 1.70 4.58 16.72; H66 2.42 4.16 16.03; H67 0.88 5.02 16.16; H68 2.18 5.34 17.33; H69 1.31 3.79 17.36"}, "run_times": ["search for the lowest product with the learned potential PET-MAD and D3(BJ), 2 runs (69 atoms): 83 to 296 s each on 16 vCPUs (AMD EPYC).", "first guesses at the step's saddles with the learned potential PET-MAD and D3(BJ), 2 runs (69 atoms): 135 to 331 s each on 16 vCPUs (AMD EPYC).", "relaxations with a learned potential, and not DFT, 2 runs (64 to 69 atoms): 5 to 24 s each on one shared H100.", "checks of the proposed structures with the learned potential PET-MAD and D3(BJ), 3 runs (69 atoms): 19 to 76 s each on 8 vCPUs (AMD EPYC).", "r²SCAN+rVV10 relaxation in our DFT code, with the learned potential PET-MAD choosing the steps, 9 runs (64 to 69 atoms): 23 to 171 s each on 16 vCPUs (AMD EPYC, Intel Xeon).", "r²SCAN+rVV10 single point in our DFT code, with a search for lower electronic states, 12 runs (64 to 69 atoms): 84 to 224 s each on 16 vCPUs (AMD EPYC, AMD EPYC 9755, Intel Xeon, Intel Xeon 6975P-C).", "r²SCAN+rVV10 relaxation of a molecule in our DFT code, with the learned potential PET-MAD choosing the steps, 2 runs (5 atoms): 12 to 30 s each on 8 vCPUs (AMD EPYC, Intel Xeon).", "r²SCAN+rVV10 single point of a molecule in our DFT code, with a search for lower electronic states, 2 runs (5 atoms): 13 to 20 s each on 8 vCPUs (AMD EPYC, AMD EPYC 9755).", "search for the step's paths with the learned potential PET-MAD and D3(BJ) (69 atoms): 1,557 s on 16 vCPUs (AMD EPYC).", "searches for saddles and their ends with a learned potential, and not DFT, 3 runs (69 atoms): 3 to 54 s each on one shared H100.", "turning groups about their bonds, with no energies: 2 s on 4 vCPUs (Intel Xeon).", "r²SCAN+rVV10 search for saddles and their ends in our DFT code, with the learned potential PET-MAD choosing the steps (69 atoms): 1,474 s on 16 vCPUs (Intel Xeon).", "rev-vdW-DF2 single point of a molecule in our DFT code, with a search for lower electronic states (5 atoms): 19 s on 8 vCPUs (Intel Xeon).", "RPBE single point of a molecule in our DFT code, with a search for lower electronic states (5 atoms): 13 s on 8 vCPUs (Intel Xeon).", "rev-vdW-DF2 single point in our DFT code, with a search for lower electronic states (69 atoms): 83 s on 16 vCPUs (AMD EPYC).", "RPBE single point in our DFT code, with a search for lower electronic states (69 atoms): 66 s on 16 vCPUs (AMD EPYC).", "rev-vdW-DF2 single points on 3 structures in our DFT code, with a search for lower electronic states (69 atoms): 796 s on 16 vCPUs (Intel Xeon).", "RPBE single points on 3 structures in our DFT code, with a search for lower electronic states (69 atoms): 376 s on 16 vCPUs (Intel Xeon).", "r²SCAN+rVV10 force constants by finite differences in our DFT code, 4 runs (64 to 69 atoms): 300 to 846 s each on 16 vCPUs (AMD EPYC, Intel Xeon).", "r²SCAN+rVV10 force constants by finite differences in our DFT code (5 atoms): 106 s on 8 vCPUs (Intel Xeon)."]}